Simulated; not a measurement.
{"formula": "CaSi2B2O8", "space_group": "Pnma", "property": "large polarons", "method": {"name": "r²SCAN, by Fröhlich's model and Feynman's solution of it, from the band masses, the Born charges and the vibrations at Γ", "program": "dft", "known_error": "In our tests on six simple semiconductors and halides, the electrons' coupling lay within 20% of the value that follows from measurements in five (listed by Devreese, arXiv:cond-mat/0004497) and was half of it in CuCl (whose measured phonon we took from memory), and holes, edges of d or f bands and compounds of Pb, Bi or Po weren't tested."}, "notes": ["Masses are in electron masses, at the polar phonons' energy from each band edge, and α is the Fröhlich coupling. The model leaves out short-range forces, which can trap a carrier whatever its α.", "The remaining notes are on the crystal's structure and ground state.", "The gap in r²SCAN is typically 20 to 30% too narrow, by our tests."], "caution": "Some of these results are doubtful; see the notes after them.", "structure": {"cell": {"a": 8.038, "b": 7.734, "c": 8.773}, "sites": [["Ca", "4c", 0.1146, 0.25, 0.0769], ["Si", "8d", 0.0531, 0.0556, 0.6925], ["B", "8d", 0.2418, 0.0794, 0.4195], ["O", "4c", 0.3168, 0.25, 0.4288], ["O", "4c", 0.4859, 0.25, 0.8366], ["O", "8d", 0.1009, 0.0786, 0.3142], ["O", "8d", 0.126, 0.0423, 0.865], ["O", "8d", 0.1935, 0.0035, 0.5681]], "relaxed_in": "r²SCAN", "starting_structure": "a measured one from the Crystallography Open Database"}, "values": {"electron_frohlich_coupling": 2.32, "electron_polaron_binding_meV": 194, "electron_polaron_mass_m_e": 0.86, "hole_frohlich_coupling": 11.7, "hole_polaron_binding_meV": null, "hole_polaron_mass_m_e": null, "mean_longitudinal_polar_phonon_meV": 81}, "ground_state": {"method": "r²SCAN", "program": "dft", "energy_above_hull_meV_per_atom": 0, "magnetic_order": "none"}, "notes_on_the_results": {"notes": ["ε∞ is 2.70 and ε₀ is 7.04, and 1/ε∞ − 1/ε₀, as a mean over directions, is 0.228. The longitudinal polar modes that screen most lie between 29 and 150 meV. One mean stands for them only roughly.", "Electrons, at Γ: the conductivity mass is 0.54, and α uses ⟨√m⟩² = 0.54. Summed over the polar modes, α is 2.32, and with a mean phonon of 81 meV the length √(ħ/2mω) is 9.3 Å. The polaron is bound by 194 meV, and its mass is 0.86.", "Holes, at Γ: the conductivity mass is 10, and α uses ⟨√m⟩² = 14. Summed over the polar modes, α is 11.69, and with a mean phonon of 81 meV the length √(ħ/2mω) is 1.8 Å. The polaron is bound by 1410 meV, and its mass is 3100. The polaron's binding and mass count as no value, since so strongly coupled a carrier may well trap itself and hop, which a large polaron's model doesn't describe."]}, "run_times": {"this_property": ["r²SCAN DFPT Γ-point phonons, permittivity and Born charges with their ground state (52 atoms, 3×3×3 k-mesh, further k-points of its own for the field's response): 2.2 min on 16 vCPUs (AMD EPYC).", "r²SCAN single point with band energies (52 atoms, 3×3×3 k-mesh, bands at 56 k-points): 24 s on 16 vCPUs (AMD EPYC).", "Together these used 42 vCPU-minutes."]}}